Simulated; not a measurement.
{"series": "Ions by the loss of Cl from TaMeClₙ, in the gas", "what_changes": "the number of Cl ligands, n", "about": "These values are gathered from the members' own records, and the series may have further members that aren't given here. A pair of members is compared in the methods that have both. The methods disagree on it if two put it in opposite orders, each by more than any stated margin, and it's otherwise too close to tell if one is within that margin. Signs are counted likewise. A percentage is null where the mean size is within the margin. Agreement between methods doesn't show that they're right.", "quantities": [{"quantity": "the threshold at 0 K of dissociative attachment, with the electron on what is lost, in eV", "methods_and_checks": ["A threshold is the least energy that an electron has to bring for the parts at rest, with no barrier or resonance calculated, and a negative one means that the step gives out energy. Single points in PySCF, in a triple-zeta basis with diffuse functions (quadruple zeta for CCSD(T)), on ωB97X-D3(BJ) structures, with a shared spin–orbit shift and, unless the value is vertical, zero-point energy. A member may never have been made. Each ion has the lowest form that any start reached. Other isomers weren't searched for, and may lie lower. Thresholds of attachment aren't checked against measurements."], "members": [{"member": "e⁻ + TaMeCl → TaMe + Cl⁻", "note": "The methods disagree on the spin of TaMeCl: the doublet is lower in ωB97M-V, by up to 0.07 eV. The relaxed TaMeCl is taken as the quartet in every method.", "ωB97M-V": 1.1, "PBE0-D3(BJ)": 1.47, "r²SCAN-D4": 1.57, "B2GP-PLYP-D3(BJ)": 1.28, "CCSD(T)": 1.19}, {"member": "e⁻ + TaMeCl2 → TaMeCl + Cl⁻", "note": "The methods disagree on the spin of TaMeCl2: the singlet is lower in ωB97M-V, by up to 0.02 eV. The relaxed TaMeCl2 is taken as the triplet in every method. The methods disagree on the spin of TaMeCl: the doublet is lower in ωB97M-V, by up to 0.07 eV. The relaxed TaMeCl is taken as the quartet in every method.", "ωB97M-V": 1.57, "PBE0-D3(BJ)": 1.56, "r²SCAN-D4": 1.61, "B2GP-PLYP-D3(BJ)": 1.66, "CCSD(T)": 1.57}, {"member": "e⁻ + TaMeCl3 → TaMeCl2 + Cl⁻", "note": "The methods disagree on the spin of TaMeCl2: the singlet is lower in ωB97M-V, by up to 0.02 eV. The relaxed TaMeCl2 is taken as the triplet in every method.", "ωB97M-V": 1.06, "PBE0-D3(BJ)": 1.1, "r²SCAN-D4": 1.14, "B2GP-PLYP-D3(BJ)": 1.18, "CCSD(T)": 1.06}, {"member": "e⁻ + TaMeCl4 → TaMeCl3 + Cl⁻", "ωB97M-V": 0.18, "PBE0-D3(BJ)": 0.33, "r²SCAN-D4": 0.4, "B2GP-PLYP-D3(BJ)": 0.43, "CCSD(T)": 0.32}], "agreement": {"margin": 0.05, "all methods": {"on_each_member's_sign": {"agree": 4, "disagree": 0}, "on_each_pair's_order": {"agree": 4, "disagree": 0, "too_close_to_tell": 2}}, "PBE0-D3(BJ) against ωB97M-V": {"on_each_member's_sign": {"agree": 4, "disagree": 0}, "on_each_pair's_order": {"agree": 5, "disagree": 0, "too_close_to_tell": 1}, "mean_difference": 0.137, "mean_absolute_difference_as_percent_of_the_mean_size": 14.6, "mean_absolute_difference_in_changes_between_members_as_percent_of_their_mean_size": 29.7}, "r²SCAN-D4 against ωB97M-V": {"on_each_member's_sign": {"agree": 4, "disagree": 0}, "on_each_pair's_order": {"agree": 4, "disagree": 0, "too_close_to_tell": 2}, "mean_difference": 0.202, "mean_absolute_difference_as_percent_of_the_mean_size": 20.7, "mean_absolute_difference_in_changes_between_members_as_percent_of_their_mean_size": 34.0}, "B2GP-PLYP-D3(BJ) against ωB97M-V": {"on_each_member's_sign": {"agree": 4, "disagree": 0}, "on_each_pair's_order": {"agree": 5, "disagree": 0, "too_close_to_tell": 1}, "mean_difference": 0.16, "mean_absolute_difference_as_percent_of_the_mean_size": 16.4, "mean_absolute_difference_in_changes_between_members_as_percent_of_their_mean_size": 12.8}, "CCSD(T) against ωB97M-V": {"on_each_member's_sign": {"agree": 4, "disagree": 0}, "on_each_pair's_order": {"agree": 5, "disagree": 0, "too_close_to_tell": 1}, "mean_difference": 0.0575, "mean_absolute_difference_as_percent_of_the_mean_size": 5.9, "mean_absolute_difference_in_changes_between_members_as_percent_of_their_mean_size": 12.1}}}, {"quantity": "the threshold at 0 K of dissociative ionisation, in eV", "methods_and_checks": ["A threshold is the least energy that an electron has to bring for the parts at rest, with no barrier or resonance calculated, and a negative one means that the step gives out energy. Single points in PySCF, in a triple-zeta basis with diffuse functions (quadruple zeta for CCSD(T)), on ωB97X-D3(BJ) structures, with a shared spin–orbit shift and, unless the value is vertical, zero-point energy. A member may never have been made. Each ion has the lowest form that any start reached. Other isomers weren't searched for, and may lie lower. The check that follows covers only the members that are marked as within it. On 16 measured thresholds of dissociative ionisation (of halomethanes, three hydrides and three carbonyls), ωB97M-V is off by a mean of 0.25 eV (2.1%), which passes the limit of 3% that was set beforehand, as do its trends."], "members": [{"member": "e⁻ + TaMeCl → TaMe⁺ + Cl + 2 e⁻", "note": "The methods disagree on the spin of TaMeCl: the doublet is lower in ωB97M-V, by up to 0.07 eV. The relaxed TaMeCl is taken as the quartet in every method.", "ωB97M-V": 11.69, "PBE0-D3(BJ)": 11.68, "r²SCAN-D4": 11.73, "B2GP-PLYP-D3(BJ)": 11.67, "CCSD(T)": 11.71}, {"member": "e⁻ + TaMeCl2 → TaMeCl⁺ + Cl + 2 e⁻", "note": "The methods disagree on the spin of TaMeCl2: the singlet is lower in ωB97M-V, by up to 0.02 eV. The relaxed TaMeCl2 is taken as the triplet in every method.", "ωB97M-V": 12.12, "PBE0-D3(BJ)": 12.06, "r²SCAN-D4": 12.1, "B2GP-PLYP-D3(BJ)": 12.09, "CCSD(T)": 12.15}, {"member": "e⁻ + TaMeCl3 → TaMeCl2⁺ + Cl + 2 e⁻", "ωB97M-V": 11.79, "PBE0-D3(BJ)": 11.73, "r²SCAN-D4": 11.73, "B2GP-PLYP-D3(BJ)": 11.75, "CCSD(T)": 11.75}, {"member": "e⁻ + TaMeCl4 → TaMeCl3⁺ + Cl + 2 e⁻", "ωB97M-V": 10.65, "PBE0-D3(BJ)": 10.63, "r²SCAN-D4": 10.65, "B2GP-PLYP-D3(BJ)": 10.65, "CCSD(T)": 10.65}], "agreement": {"margin": 0.05, "all methods": {"on_each_member's_sign": {"agree": 4, "disagree": 0}, "on_each_pair's_order": {"agree": 5, "disagree": 0, "too_close_to_tell": 1}}, "PBE0-D3(BJ) against ωB97M-V": {"on_each_member's_sign": {"agree": 4, "disagree": 0}, "on_each_pair's_order": {"agree": 5, "disagree": 0, "too_close_to_tell": 1}, "mean_difference": -0.0375, "mean_absolute_difference_as_percent_of_the_mean_size": 0.3, "mean_absolute_difference_in_changes_between_members_as_percent_of_their_mean_size": 4.2}, "r²SCAN-D4 against ωB97M-V": {"on_each_member's_sign": {"agree": 4, "disagree": 0}, "on_each_pair's_order": {"agree": 5, "disagree": 0, "too_close_to_tell": 1}, "mean_difference": -0.01, "mean_absolute_difference_as_percent_of_the_mean_size": 0.3, "mean_absolute_difference_in_changes_between_members_as_percent_of_their_mean_size": 7.1}, "B2GP-PLYP-D3(BJ) against ωB97M-V": {"on_each_member's_sign": {"agree": 4, "disagree": 0}, "on_each_pair's_order": {"agree": 6, "disagree": 0}, "mean_difference": -0.0225, "mean_absolute_difference_as_percent_of_the_mean_size": 0.2, "mean_absolute_difference_in_changes_between_members_as_percent_of_their_mean_size": 2.9}, "CCSD(T) against ωB97M-V": {"on_each_member's_sign": {"agree": 4, "disagree": 0}, "on_each_pair's_order": {"agree": 5, "disagree": 0, "too_close_to_tell": 1}, "mean_difference": 0.0025, "mean_absolute_difference_as_percent_of_the_mean_size": 0.2, "mean_absolute_difference_in_changes_between_members_as_percent_of_their_mean_size": 5.1}}}, {"quantity": "the threshold at 0 K of dissociative attachment, with the electron on what remains, in eV", "methods_and_checks": ["A threshold is the least energy that an electron has to bring for the parts at rest, with no barrier or resonance calculated, and a negative one means that the step gives out energy. Single points in PySCF, in a triple-zeta basis with diffuse functions (quadruple zeta for CCSD(T)), on ωB97X-D3(BJ) structures, with a shared spin–orbit shift and, unless the value is vertical, zero-point energy. A member may never have been made. Each ion has the lowest form that any start reached. Other isomers weren't searched for, and may lie lower. Thresholds of attachment aren't checked against measurements."], "members": [{"member": "e⁻ + TaMeCl → TaMe⁻ + Cl", "note": "The methods disagree on the spin of TaMeCl: the doublet is lower in ωB97M-V, by up to 0.07 eV. The relaxed TaMeCl is taken as the quartet in every method.", "ωB97M-V": 4.2, "PBE0-D3(BJ)": 4.32, "r²SCAN-D4": 4.39, "B2GP-PLYP-D3(BJ)": 4.35, "CCSD(T)": 4.08}, {"member": "e⁻ + TaMeCl2 → TaMeCl⁻ + Cl", "note": "The methods disagree on the spin of TaMeCl2: the singlet is lower in ωB97M-V, by up to 0.02 eV. The relaxed TaMeCl2 is taken as the triplet in every method. The methods disagree on the spin of TaMeCl⁻: the singlet is lower in r²SCAN-D4, by up to 0.05 eV. The relaxed TaMeCl⁻ is taken as the triplet in every method.", "ωB97M-V": 3.83, "PBE0-D3(BJ)": 4.09, "r²SCAN-D4": 4.29, "B2GP-PLYP-D3(BJ)": 3.94, "CCSD(T)": 3.77}, {"member": "e⁻ + TaMeCl3 → TaMeCl2⁻ + Cl", "note": "The methods disagree on the spin of TaMeCl2⁻: the quartet is lower in PBE0-D3(BJ) and r²SCAN-D4, by up to 0.12 eV. The relaxed TaMeCl2⁻ is taken as the doublet in every method.", "ωB97M-V": 3.5, "PBE0-D3(BJ)": 3.65, "r²SCAN-D4": 3.72, "B2GP-PLYP-D3(BJ)": 3.57, "CCSD(T)": 3.37}, {"member": "e⁻ + TaMeCl4 → TaMeCl3⁻ + Cl", "note": "The singlet of TaMeCl3⁻ lies too close to its triplet to be sure of its spin.", "ωB97M-V": 2.29, "PBE0-D3(BJ)": 2.49, "r²SCAN-D4": 2.68, "B2GP-PLYP-D3(BJ)": 2.62, "CCSD(T)": 2.44}], "agreement": {"margin": 0.05, "all methods": {"on_each_member's_sign": {"agree": 4, "disagree": 0}, "on_each_pair's_order": {"agree": 6, "disagree": 0}}, "PBE0-D3(BJ) against ωB97M-V": {"on_each_member's_sign": {"agree": 4, "disagree": 0}, "on_each_pair's_order": {"agree": 6, "disagree": 0}, "mean_difference": 0.182, "mean_absolute_difference_as_percent_of_the_mean_size": 5.3, "mean_absolute_difference_in_changes_between_members_as_percent_of_their_mean_size": 7.8}, "r²SCAN-D4 against ωB97M-V": {"on_each_member's_sign": {"agree": 4, "disagree": 0}, "on_each_pair's_order": {"agree": 6, "disagree": 0}, "mean_difference": 0.315, "mean_absolute_difference_as_percent_of_the_mean_size": 9.1, "mean_absolute_difference_in_changes_between_members_as_percent_of_their_mean_size": 16.2}, "B2GP-PLYP-D3(BJ) against ωB97M-V": {"on_each_member's_sign": {"agree": 4, "disagree": 0}, "on_each_pair's_order": {"agree": 6, "disagree": 0}, "mean_difference": 0.165, "mean_absolute_difference_as_percent_of_the_mean_size": 4.8, "mean_absolute_difference_in_changes_between_members_as_percent_of_their_mean_size": 13.5}, "CCSD(T) against ωB97M-V": {"on_each_member's_sign": {"agree": 4, "disagree": 0}, "on_each_pair's_order": {"agree": 6, "disagree": 0}, "mean_difference": -0.04, "mean_absolute_difference_as_percent_of_the_mean_size": 3.3, "mean_absolute_difference_in_changes_between_members_as_percent_of_their_mean_size": 14.9}}}]}